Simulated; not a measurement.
{"formula": "YbBO3", "space_group": "R-3c", "property": "band gap and magnetic moments under pressure", "method": {"name": "r²SCAN, from cells of slightly less and more volume with the shape and atoms relaxed, at 0 K", "program": "dft", "known_error": "In our tests of r²SCAN on nine mostly stiff crystals without moments, the gap's dE/d ln V was on average 1.0 eV from the measured one and its dE/dP 7 meV per GPa, though a soft crystal's error per GPa can be many times that, and those tests say nothing of a magnet's slopes."}, "notes": ["The slopes leave out spin–orbit coupling, which can change them.", "The remaining notes are on the crystal's structure and ground state.", "The measured crystal that matches it was made under high pressure, and may be only metastable at normal pressure.", "A real form can lie above another if it is made at high pressure or temperature. DFT can also misrank two forms, as r²SCAN puts rutile above anatase, and hcp Co above bcc.", "r²SCAN binds trivalent Yb too weakly, by about 0.6 eV for each Yb atom beyond its usual error, and divalent YbCl₂ by 0.4, in our tests against measurement. It also puts Yb's filled 4f levels too high, which narrows the gap of a compound of divalent Yb or closes it.", "Beside the open 4f shell of trivalent Ce, Eu or Yb, the gap in r²SCAN usually opens at the 4f levels, and was 4 to 8 times too narrow in our tests on five oxides.", "r²SCAN can choose the wrong magnetic order, or give one to a crystal that really has none."], "caution": "Some of these results are doubtful; see the notes after them.", "structure": {"cell": {"a": 4.923, "c": 16.308}, "sites": [["Yb", "6b", 0, 0, 0], ["B", "6a", 0, 0, 0.25], ["O", "18e", 0.2798, 0, 0.25]], "relaxed_in": "r²SCAN", "starting_structure": "a calculated one from the Materials Project"}, "values": {"gap_slope_with_pressure_meV_per_GPa": null, "gap_slope_with_log_volume_eV": null, "least_direct_gap_slope_with_log_volume_eV": null, "log_moment_slope_with_log_volume": null, "hydrostatic_bulk_modulus_GPa": null}, "ground_state": {"method": "r²SCAN", "program": "dft", "energy_above_hull_meV_per_atom": 35, "band_gap_eV": 0.78, "band_gap_with_spin_orbit_eV": 0.7, "magnetic_order": "antiferromagnetic", "kind_of_order_is_decided_in_this_method": false}, "notes_on_the_results": {"notes": ["Under pressure the cell has a strain that costs next to nothing, so no slope is given.", "Its elastic constants didn't settle whether the structure is mechanically stable, and these results are for it with its symmetry kept.", "The remaining notes are on the crystal's structure and ground state.", "The crystal lies 35 meV per atom above another structure of this formula, one built by analogy with a form of ErBO₃, in space group C2/c.", "The magnetic order is undecided, since the lowest states are too close to rank with confidence.", "The gap depends on the order: in r²SCAN and on the same k-points, another state, with a net moment of 1.0 μB per formula unit, has a gap that is 0.16 eV narrower.", "In its magnetic order, a distortion strains the crystal by up to 1.0% and shifts atoms by up to 0.02 Å, which is averaged out in the structure that is given."]}, "run_times": {"this_property": ["r²SCAN relaxation in a fixed cell, 2 runs (20 atoms, 160 k-points, spin-polarised): 3.2 min (3 steps) and 5.4 min (5 steps) on 16 vCPUs (AMD EPYC).", "r²SCAN relaxation in a fixed cell, 3 runs (20 atoms, 160 k-points, spin-polarised): from 2.7 min (3 steps) to 14 min (9 steps) on 32 vCPUs (AMD EPYC), summing to 30 min.", "r²SCAN relaxation in a fixed cell, with its SCF unconverged, 3 runs (20 atoms, 160 k-points, spin-polarised): 85 s to 2.5 min each on 16 vCPUs (AMD EPYC), summing to 6.2 min.", "Together these used 20 vCPU-hours."]}}